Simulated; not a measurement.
{"formula": "Rb3Tm2Cu4Br13", "space_group": "Pn-3", "property": "surface energy and band edges", "of": {"face": "(1 1 0)", "terminations": ["half a plane of Br, with Br at 1.50 Å beneath it as cut", "half a plane of Br, with Cu at 0.16 Å, 2 Br at 0.32 Å and Br at 1.95 Å beneath it as cut"]}, "method": {"name": "r²SCAN+rVV10 on a slab", "program": "our DFT code"}, "notes": ["The cut leaves half of one plane on each side, and a face that ends in a whole plane can have very different values.", "The cut breaks 9.5 Rb–Br (3.53 to 4.17 Å), 4.8 Cu–Br (2.42 to 2.43 Å) and 1.2 Tm–Br (2.75 Å) bonds per nm², for the two new faces together.", "The slab's two sides differ, so its energy and stress are their means, and any pair of numbers is in the order of the terminations.", "The slab is bare and stoichiometric. A learned potential (PET-OMat) chose its cut.", "The remaining notes are on the crystal's structure and ground state.", "Tm is calculated as trivalent, with its 4f electrons held in the core, so their moment and levels are left out. Its PAW file is pslibrary's, regenerated with an added f projector that was set by agreement with VASP.", "r²SCAN+rVV10 puts Cu's and Ag's filled d levels too high, so such a compound's gap is typically 1 to 2 eV too narrow, and can close."], "caution": "Some of these results are doubtful; see the notes after them.", "structure": {"origin_choice": 2, "cell": {"a": 10.889}, "sites": [["Rb", "6d", 0.25, 0.75, 0.75], ["Tm", "4b", 0, 0, 0], ["Cu", "8e", 0.3781, 0.3781, 0.3781], ["Br", "2a", 0.25, 0.25, 0.25], ["Br", "24h", 0.0146, 0.2503, 0.9733]], "relaxed_in": "r²SCAN+rVV10", "starting_structure": "a measured one from the Crystallography Open Database", "slab": {"atoms": 132, "thickness_A": 23.1, "surface_cell": {"a": 10.89, "b": 15.4, "gamma": 90.0}}}, "values": {"mean_surface_energy_J_per_m2": null, "ionisation_energy_eV": null, "electron_affinity_eV": null}, "ground_state": {"method": "r²SCAN+rVV10", "program": "our DFT code", "energy_above_hull_meV_per_atom": 10, "magnetic_order_without_4f_moments": "none"}, "notes_on_the_results": {"notes": ["As cut, the slab has an electric field inside, from a polar cut or from charge that passes between its sides, and it wasn't relaxed. Another termination of this face needn't have one. Such a field tilts a slab's levels, and makes its energy depend on its thickness. So its figures are unreliable, and none is given as a value.", "The remaining notes are on the crystal's structure and ground state.", "r²SCAN binds monovalent Cu in halides too weakly against divalent Cu and the metal, by 0.3 to 0.5 eV for each Cu atom in our tests against measurement. So it makes the real CuCl, CuBr and CuI unstable, and halides with less Cu too stable. Tm's empty 4f level may really lie below the conduction band, and narrow the gap."], "on_the_method": {"known_error": "None applies, since it gives no value."}}, "run_times": {"this_property": ["The learned potential PET-OMat, first guess at the structure, which DFT may not use (44 atoms): 10 s on 4 vCPUs (AMD EPYC).", "The learned potential PET-OMat, screening and relaxations of candidate slabs, 6 runs: from 11 s (at most 128 atoms) to 10 min (at most 200 atoms, 6 faces) on 16 vCPUs, summing to 24 min.", "Our DFT code, r²SCAN+rVV10 relaxation in a fixed cell, 6 runs (cell with vacuum): from 71 s (88 atoms, 4 k-points, 7 steps) to 7.5 min (176 atoms, 2 k-points, 8 steps) on 16 vCPUs, summing to 21 min.", "Our DFT code, r²SCAN+rVV10 single point, 25 runs: from 18 s (44 atoms, 16 k-points) to 16 min (132 atoms, 20 k-points, cell with vacuum) on 16 vCPUs, summing to 83 min.", "Our DFT code, r²SCAN+rVV10 single point with band energies, 5 runs: from 8 s (44 atoms, 3×3×3 k-mesh, bands at 1 k-point) to 9.5 min (176 atoms, 2 k-points, bands at 10 k-points, cell with vacuum) on 16 vCPUs, summing to 15 min.", "Our DFT code, HSE06 single point with band energies (44 atoms, 4 k-points, bands at 1 k-point): 3.9 min on 32 vCPUs (Intel Xeon).", "Our DFT code, HSE06 single point (44 atoms, 4 k-points, cell with vacuum): 38 min on 16 vCPUs (AMD EPYC).", "Together these used 50 vCPU-hours.", "These runs were for 7 cuts of its faces together."]}}